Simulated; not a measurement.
{"defect": "a dangling bond on Si, backed by three Si (a centre of the Pb family)", "passivant": "NH₂", "place": "0.9 Å into the Si from interface 1, Si(001) under Si₄O₅N₂", "stack": "Si₄O₅N₂ on Si(001)", "series": ["one dangling bond's passivants (at H119, a dangling bond on Si, backed by three Si (a centre of the Pb family)) in a stack of Si₄O₅N₂ on Si(001), by the passivant", "NH₂ on the dangling bonds in a stack of Si₄O₅N₂ on Si(001)"], "model": "The clean cell has 236 atoms and is 11.5 × 11.5 Å in the plane. It repeats 18 Å of Si and 11 Å of amorphous Si₄O₅N₂, with no vacuum. In the plane the Si has r²SCAN's lattice constant (a = 5.444 Å). The film is one small, fully bonded network of about 2.4 g/cm³, which stands in for the glass. The channel's atoms with one, two and three bonds to O or N number 4, 4 and 1 at interface 1, and 4, 5 and 3 at interface 2. The cell is one of 48 networks that were annealed by switching bonds under a model of springs, with six H atoms on chosen sorts of site. The learned potential PET-MAD relaxed the lowest, and r²SCAN chose among eight for a low energy, a clean gap, a small field in the channel and a usual density. The cell was aged until 47 anneals and pushes with PET-MAD proposed nothing that r²SCAN put 0.01 eV lower. r²SCAN then relaxed its atoms and its period. A real interface has many local structures, and this is only one.", "method": "Plane-wave PAW DFT in our DFT code, with waves that fade out about a cutoff of 510 eV and end at 561, the one k-point (¼, ¼, ¼) and 0.01 eV of Gaussian smearing. The meta-GGA r²SCAN and the screened hybrid HSE06 each relaxed all the atoms, at a fixed lattice. The learned potential PET-MAD, which knows no charge, relaxed 10 starts of the bare defect and 60 with the passivant, and proposed their forms. Rough neutral single points, and then the relaxed states' orbitals, suggested which charges could be stable with the Fermi level between about -1.6 and 2.7 eV on HSE06's scale below. No charge past ±4 was tried, nor past ±2 in a cell that differs from the clean one only by an O atom or an added H. r²SCAN relaxed the likeliest forms, and any that were built by rule, with the charge +1, 0 or −1 when bare and 0 with the passivant. In each charge that the passivated one held, it also relaxed any new form among the lowest two that another learned potential found from those forms and 32 or more distortions. For the passivated defect that search had two rounds, whose starts and forms are counted together, repeats included. The second had more and other distortions, and handed up to twice as many forms to r²SCAN. HSE06 relaxed the lowest of them, and further starts. Each charge's lowest state was then solved again with a free spin and a search for lower electronic states. A charge counts only if it stays at the defect, and its periodic images are removed by this study's own solution of Komsa and Pasquarello's model for layered dielectrics. The single points are only of the charges that HSE06 holds. So small a cell can't show a shallow level. A layer's band edges are calculated apart, in the same functional on a k-mesh, and lined up by the potential at its inner atoms. They are the bulk material's, and lack a thin layer's confinement, though a monolayer's are those of the lone sheet. A crystal's have r²SCAN's shift from spin–orbit coupling, which nothing else has, and a glass's lie in the tails of its bands. No energy has vibrations or temperature.", "known_errors": "Against 10 measured activation energies of H₂'s reaction with dangling bonds and of the H's loss, with zero-point terms, HSE06 was 0.35 eV off on average (16% of their size). That missed our marks, but beat predicting no change between like cases. The others' mean misses were: HISS 0.36 eV (17%), r²SCAN 0.39 eV (18%). At the Si and Ge of a channel, its barriers counted from H₂ in the gas were on average 0.33 eV too low (21%), and its energies to free an H atom 0.48 eV too high (18%). Some of the measured barriers count from H₂ dissolved in the oxide, which could move that first error by 0.1 eV (6%) either way. Those are all in Si, SiGe, SiC or SiO₂, and no other material's, passivant's or step's energy was checked. r²SCAN's anharmonic X–H stretches were on average 2.6% from 12 measured ones, some of them on free surfaces. That failed our check, as it did no better between like cases than predicting no change. Against 10 measured levels of dangling bonds at Si and SiC under SiO₂, HSE06 was 0.58 eV off on average (28% of the gap). That failed our check, as it did no better between like cases than predicting no change. On Si its +1/0 levels were on average 0.31 eV too low (28%), and its 0/−1 levels 0.13 eV too high (12%). On SiC those of a C adatom over a second-layer C, which may not be the measured centre, were 2.01 eV too high (62%). Against 46 measured levels of main-group defects in bulk crystals, placed in the middle of such stacks' channels, HSE06 gave a value for 43, and was 0.13 eV off on average (7% of the gap). That missed our marks, but beat predicting no change between like cases. Against 24 measured levels of transition metals placed likewise, HSE06 was 0.18 eV off on average (13% of the gap). That passed our check. Against 9 measured levels in insulators, which are less surely assigned, HSE06 gave a value for 7, and was 0.54 eV off on average (8% of the insulator's calculated gap), mostly too low. That missed our marks, but beat predicting no change between like cases. Against 36 measured valence offsets at insulators, HSE06 was 0.73 eV off on average (36% of their size), mostly too low. That missed our marks, but beat predicting no change between like cases. HSE06's isotropic hyperfine couplings were a median of 22% from 9 measured ones. That missed our marks, but beat predicting no change between like cases. A 4×4 k-mesh moved r²SCAN's formation energies of seven defects by up to 0.03 eV (about 1%) in a stack on Si that is 12 Å wide, and a Si vacancy's by 0.18 eV (about 5%) in one of 11 Å. The search for forms had one round unless the method says two, and it can miss a lower one, above all in a glass. After one round, a harder search put some charge over 0.1 eV lower in r²SCAN in 18 of 70 random defects, by 0.55 eV on average (19% of those formation energies) and up to 1.3. After two, a third round did so in 8 of 50 others, by 0.47 eV on average (23% of those formation energies) and up to 1.0. A state with fewer than two unpaired electrons had our DFT code's light search for lower electronic states, and its standard one lowered none of 180 such states. In 139 defects, VASP's r²SCAN levels on the same structures differed by 0.02 eV on average (0.8% of the first layer's HSE06 gap). In 73 cases drawn at random, a wider search from another seed found a passivated form over 0.1 eV lower in r²SCAN for 21, by up to 3.44 eV (74% of its binding energy). In 69 cases, VASP's r²SCAN binding energy on the same structures differed by 0.03 eV on average (0.5%).", "notes": ["The stack was built round an H atom at this site, so a larger passivant may have less room than one that was there as the insulator grew.", "In each charge the search preferred forms in which the passivant stays as a cap on that atom. One with other bonds can be lower.", "Bare: At a level outside the gap of Si, one of the two charges would in time give its carrier to those bands. It stays at the defect here, since this thin cell's gap is wider or its own atoms hold it.", "With the passivant: No other charge was run, as no form had an orbital at the defect that could take one in that range. This cell can't show a shallow level."], "conventions": "Edges, levels and orbitals count from each functional's own valence edge of Si, where that layer comes nearest to the bare defect. A built-in field makes that edge vary with depth, which moves any energy that changes the charge. A binding energy is what it takes to remove the passivant, and a reaction energy is negative where passivation gives energy off. An energy at an edge or at mid-gap has the Fermi level there in Si, and each defect in its lowest held charge. Atoms keep their numbers in the clean stack, added ones follow those, and z runs across the layers. Each near atom is at its periodic image nearest the defect, so a bond may cross the cell's edge. An IAO charge is an atom's charge in our DFT code's intrinsic atomic orbitals.", "band_edges_eV": {"HSE06": {"Si": {"valence": 0.0, "conduction": 1.13}, "amorphous Si₄O₅N₂": {"valence": -2.5, "conduction": 3.51}}, "HISS": {"Si": {"valence": 0.0, "conduction": 1.41}, "amorphous Si₄O₅N₂": {"valence": -2.82, "conduction": 4.04}}, "TASK": {"Si": {"valence": 0.0, "conduction": 1.0}, "amorphous Si₄O₅N₂": {"valence": -2.38, "conduction": 4.25}}, "r²SCAN": {"Si": {"valence": 0.0, "conduction": 0.76}, "amorphous Si₄O₅N₂": {"valence": -2.1, "conduction": 2.94}}, "G₀W₀ from HSE06, in the bulk crystal, on HSE06's scale, with no like correction to the defect's levels": {"known_error": "G₀W₀'s edges aren't shown to be better than the hybrids'. It has no vertex terms or vibrations, its gap of Si is 1.41 eV, or 26% over the 1.12 measured at room temperature, and a start from r²SCAN made seven crystals' gaps 6 to 15% narrower.", "Si": {"valence": -0.55, "conduction": 0.86}}}, "binding_energy_eV": {"against a free NH₂ radical": {"with both in charge 0": {"HSE06": 2.42, "HISS": 2.45, "r²SCAN": 2.44}, "at the valence edge": {"HSE06": 2.42, "HISS": 2.45, "r²SCAN": 2.44}, "at mid-gap": {"HSE06": 2.42, "HISS": 2.45, "r²SCAN": 2.44}, "at the conduction edge": {"HSE06": 2.38, "HISS": 2.45, "r²SCAN": 2.44}}}, "reaction_energy_at_mid-gap_eV": {"exchanging atoms with N₂ molecules and H₂ molecules": {"HSE06": -0.94, "HISS": -1.09, "r²SCAN": -0.96}, "from NH₃, giving off 1/2 H₂": {"HSE06": 0.17, "HISS": 0.13, "r²SCAN": 0.03}}, "effect on the gap of Si": {"bare, it has a deep level in the gap; with the passivant, it is neutral across the gap": ["HSE06"], "bare, it is neutral across the gap; with the passivant, it is neutral across the gap": ["HISS", "r²SCAN"]}, "lowest_held_charges_as_the_Fermi_level_rises_through_that_gap": {"bare": {"HSE06": ["0", "−1"], "HISS": ["0"], "TASK": ["0", "−1"], "r²SCAN": ["0"]}, "passivated": {"HSE06": ["0"], "HISS": ["0"], "r²SCAN": ["0"]}}, "charge_transition_levels_eV": {"bare": {"+1/0": {"HSE06": -0.16, "HISS": -0.07, "TASK": -0.35}, "0/−1": {"HSE06": 1.08, "HISS": 1.42, "TASK": 0.94, "r²SCAN": 0.83}}, "passivated": "No deep level was found."}, "agreement_of_the_functionals": {"spread_of_the_binding_energy_at_mid-gap": "0.03 eV, or 1% of HSE06's binding energy", "all_give_the_reaction_with_the_elements_one_sign": true, "all_give_one_effect_on_the_gap": false}, "bare_at_mid-gap_in_HSE06": [{"charge": "0", "net_spin_moment_mu_B": 1, "atoms": [{"atom": "Si112", "bonds_angstrom": {"Si103": 2.292, "Si104": 2.311, "Si118": 2.33}, "bond_angles_degrees": [116.6, 119.2, 124.2], "iao_charge": -0.13, "iao_charge_in_the_clean_stack": -0.01}], "largest_move_of_a_host_atom_angstrom": {"within 5 Å": 0.31, "beyond": 0.02}, "hirshfeld_spins": {"Si112": 0.58}, "hyperfine_couplings_MHz": [{"atom": "Si112", "isotope": "Si-29", "isotropic": -100.7, "principal_values": [-250.7, -26.3, -25.3]}, {"atom": "Si94", "isotope": "Si-29", "isotropic": -36.2, "principal_values": [-42.1, -33.6, -32.9]}, {"atom": "Si118", "isotope": "Si-29", "isotropic": 35.6, "principal_values": [32.3, 34.5, 40.0]}, {"atom": "Si93", "isotope": "Si-29", "isotropic": -33.9, "principal_values": [-39.4, -31.3, -30.8]}], "localised_orbitals": [{"eV": -0.19, "spin": "up", "filling": 1.0, "share_on_the_near_atoms": 0.6, "largest_shares": {"Si112": 0.35}}, {"eV": 1.33, "spin": "down", "filling": 0.0, "share_on_the_near_atoms": 0.54, "largest_shares": {"Si112": 0.3}}], "included_correction_for_periodic_images_eV": 0.0}], "passivated_in_HSE06": [{"charge": "0", "net_spin_moment_mu_B": 0, "atoms": [{"atom": "N237", "bonds_angstrom": {"H238": 1.011, "H239": 1.012, "Si112": 1.753}, "bond_angles_degrees": [106.2, 108.8, 111.6], "iao_charge": -0.89}, {"atom": "H238", "bonds_angstrom": {"N237": 1.011}, "iao_charge": 0.28}, {"atom": "H239", "bonds_angstrom": {"N237": 1.012}, "iao_charge": 0.27}, {"atom": "Si112", "bonds_angstrom": {"N237": 1.753, "Si103": 2.321, "Si104": 2.347, "Si118": 2.362}, "bond_angles_degrees": [91.5, 91.8, 97.9, 116.4, 119.3, 123.1], "iao_charge": 0.32, "iao_charge_in_the_clean_stack": -0.01}], "new_bonds_angstrom": {"Si112–N237": 1.75, "N237–H238": 1.01, "N237–H239": 1.01}, "largest_move_of_a_host_atom_angstrom": {"within 5 Å": 0.23, "beyond": 0.06}, "included_correction_for_periodic_images_eV": 0.0, "near_atoms_angstrom": {"N237": [-0.03, 0.27, -0.24], "H238": [-0.74, 0.61, 0.39], "H239": [0.86, 0.61, 0.11], "Si112": [-0.09, -1.49, -0.25], "Si118": [-0.01, -1.56, 2.11], "O222": [0.11, 2.4, 1.34], "N134": [-0.8, 0.04, 2.64], "Si104": [1.91, -1.62, -1.47], "Si109": [-0.15, 3.02, -0.19], "Si103": [-2.05, -1.73, -1.47], "Si180": [0.06, 1.62, 2.77], "N139": [1.7, -1.56, 2.35], "Si97": [1.8, 0.36, -2.79], "Si105": [1.75, 2.41, -1.53], "Si100": [-2.11, 2.22, -1.43], "O213": [-3.15, -0.34, 1.26], "Si93": [-2.02, 0.27, -2.78], "Si163": [2.68, -0.13, 2.53], "Si157": [-2.53, -0.14, 2.76], "N132": [1.62, 1.08, 3.3], "N125": [3.78, -0.11, 1.16], "Si113": [3.73, -1.51, 0.06], "N129": [-0.65, -3.04, 2.87]}}], "hydrogen's_vibrations_in_r²SCAN": {"charge": "0", "stretches_with_only_that_bond's_atoms_moving_per_cm": [{"bond": "N237–H239", "length_angstrom": 1.014, "with_H": {"harmonic": 3482, "anharmonic_fundamental": 3321}, "with_D": {"harmonic": 2544, "anharmonic_fundamental": 2458}}]}, "higher_forms_with_the_passivant": {"charge 0": {"r²SCAN": [{"eV_higher": 0.21, "net_spin_moment_mu_B": 0, "new_bonds_angstrom": {"Si112–N237": 1.75, "N237–H238": 1.01, "N237–H239": 1.01}}]}}, "run_times": ["r²SCAN relaxation in our DFT code, 7 runs (235 to 236 atoms): 60 to 210 s each on 16 vCPUs (AMD EPYC).", "search of the defect's forms with the learned potential PET-MAD, 3 runs (235 to 238 atoms): 318 to 386 s each on 16 vCPUs (Intel Xeon).", "r²SCAN single point with a search for lower states in our DFT code, 7 runs (235 to 236 atoms): 84 to 299 s each on 16 vCPUs (AMD EPYC).", "r²SCAN rough single points on the proposed forms in our DFT code, 5 runs (235 to 238 atoms): 49 to 133 s each on 16 vCPUs (AMD EPYC, Intel Xeon, Intel Xeon 6975P-C).", "HSE06 relaxation in our DFT code (236 atoms): 245 s on 16 vCPUs (AMD EPYC).", "HSE06 single point with a search for lower states in our DFT code, 4 runs (235 to 236 atoms): 29 to 34 s each on one H200.", "HSE06 relaxation in our DFT code, 3 runs (235 atoms): 13 to 20 s each on one H200.", "HISS single point with a search for lower states in our DFT code, 3 runs (235 to 236 atoms): 48 to 75 s each on one H200.", "HISS single point with a search for lower states in our DFT code, 2 runs (235 to 238 atoms): 50 to 53 s each on one H100.", "TASK single point with a search for lower states in our DFT code, 4 runs (235 to 236 atoms): 90 to 273 s each on 16 vCPUs (AMD EPYC).", "r²SCAN relaxation in our DFT code, 7 runs (238 atoms): 10 to 22 s each on one H100.", "relaxations with a learned potential, and not DFT, 2 runs (238 atoms): 4 to 8 s each on one shared H100.", "r²SCAN single point with a search for lower states in our DFT code (238 atoms): 18 s on one H100.", "HSE06 relaxation in our DFT code (238 atoms): 26 s on one H100.", "HSE06 single point with a search for lower states in our DFT code (238 atoms): 30 s on one H100.", "r²SCAN displacements of hydrogen in our DFT code (238 atoms): 226 s on 16 vCPUs (AMD EPYC)."]}